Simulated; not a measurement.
{"formula": "SrMg2VF8", "space_group": "Cmmm", "property": "Bader charges", "method": {"name": "r²SCAN+U (U = 1 eV on V), with Bader's analysis of the density", "program": "our DFT code", "known_error": "In our tests on over 100 crystals, our DFT code's and VASP's mean charges of an element differed by 0.01 e in the median, and by about 0.3 e at most, in perchlorates, where our DFT code's match a calculation with all the electrons."}, "notes": ["A Bader charge is not an oxidation state: in a salt it's usually smaller, and in an alloy it also counts how the atoms share the space.", "Our own script averages the atoms' charges, and gives any maximum of the density on a bond between two like atoms of a non-metal or metalloid to those atoms.", "The remaining notes are on the crystal's structure and ground state.", "In our tests on five chlorides and bromides, the gap in r²SCAN with a U was up to 1.5 eV too narrow. We have tested no fluoride, whose gap may be several eV too narrow.", "r²SCAN+U can choose the wrong magnetic order, or give one to a crystal that really has none."], "caution": "The crystal's structure or ground state is in some doubt; see the notes after the results.", "structure": {"cell": {"a": 6.919, "b": 7.05, "c": 6.487}, "sites": [["Sr", "2a", 0, 0, 0], ["Mg", "4l", 0, 0.5, 0.2615], ["V", "2d", 0, 0, 0.5], ["F", "4i", 0, 0.3318, 0], ["F", "4j", 0, 0.3058, 0.5], ["F", "8o", 0.2186, 0, 0.28]], "relaxed_in": "r²SCAN+U (U = 1 eV on V)", "starting_structure": "a calculated one from the Alexandria database"}, "values": {"mean_charges_e": {"Sr": 1.7, "Mg": 1.8, "V": 1.63, "F": -0.87}, "mean_basin_volumes_Å3": {"Sr": 16.1, "Mg": 4.7, "V": 10.5, "F": 15.3}}, "ground_state": {"method": "r²SCAN+U", "program": "our DFT code", "energy_above_hull_meV_per_atom": 86, "magnetic_order": "ferromagnetic", "kind_of_order_is_decided_in_this_method": false}, "notes_on_the_results": {"notes": ["The remaining notes are on the crystal's structure and ground state.", "The magnetic order is undecided, since the lowest states are too close to rank with confidence.", "The gap depends on the order: in r²SCAN+U and on the same k-points, another state, with opposed spins and no net moment, has a gap that is 0.09 eV wider."]}, "run_times": {"this_property": ["Our DFT code, r²SCAN+U single point with Bader charges (12 atoms, 256 k-points, spin-polarised): 33 s on 4 vCPUs (AMD EPYC)."]}}